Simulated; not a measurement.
{"formula": "MnSn2", "space_group": "I4/mcm", "property": "a calculation that gave no result", "of": {"calculation": "a search for hops in a learned potential", "settings": {"ion": "Mn", "by": "vacancy"}}, "method": {"name": "a search for hops in a learned potential, for the crystal as relaxed in r²SCAN", "program": "UPET 0.3.1, and the DFT code"}, "notes": ["The remaining notes are on the crystal's structure and ground state.", "r²SCAN puts grey tin, the reference for Sn, about 0.1 eV per atom too far below white tin, the metal (against the real difference in Mehl et al., arXiv:2010.07168). So a metal's formation energy can be about 0.1 eV too high for each Sn atom, as our fit to measured intermetallics also finds, with a wide scatter. That changes its energy above the hull only where elemental Sn is a competing phase.", "r²SCAN can give a metal moments that are too large, or that the real one lacks, and can choose the wrong order.", "r²SCAN's large moments on Mn made several metals' volumes over 5% too large in our tests."], "caution": "The crystal's structure or ground state is in some doubt; see the notes after the results.", "structure": {"cell": {"a": 6.733, "c": 5.577}, "sites": [["Mn", "4a", 0, 0, 0.25], ["Sn", "8h", 0.1656, 0.6656, 0]], "relaxed_in": "r²SCAN", "starting_structure": "a measured one from the Crystallography Open Database"}, "ground_state": {"method": "r²SCAN", "program": "dft", "energy_above_hull_meV_per_atom": 49, "magnetic_order": "antiferromagnetic"}, "notes_on_the_results": {"notes": ["No barrier is given for Mn by vacancies in all three directions, since the lowest path that was found between Mn's own sites needs a hop of 5.52 Å, while Sn's lie 2.87 Å from them, so that a cycle of jumps through those, which isn't tried, may be lower. So DFT had no sound path to calculate. The search ran in the learned potential PET-OMat, in a supercell of 96 atoms that repeats every 13.5 Å, with the crystal's lattice held. The vacancy and its saddles were then relaxed again in a cell of 192 atoms (14.7 Å), whose energies are given. Energies are counted from the vacancy's lowest form. The hops are one of 2.79 Å along c, with its saddle at 1.01 eV; one of 5.52 Å along ⟨111⟩, at 1.79 eV; one of 4.76 Å along ⟨110⟩, at 1.94 eV. As the potential relaxes them, without DFT, the hops that it followed to a saddle cross the crystal in all three directions at 1.79 eV, which fails a check and may be far off. That figure doesn't count as a value. Every barrier, place, length and energy here, but the perfect crystal's, comes from structures that the learned potential relaxed and DFT didn't. For such a defect a potential can be much farther from DFT than for a simple ion in a salt. In the supercell the potential has 1.01 eV for the saddle that limits its own easiest path, and on the same structures, with no atom moved, a second potential, MACE-MPA-0, has 0.94 eV.", "The remaining notes are on the crystal's structure and ground state.", "Its volume ends 6% larger than in the measured structure from which it began, which is beyond the usual error.", "In its magnetic order, a distortion shifts atoms by up to 0.03 Å, which is averaged out in the structure that is given."]}, "run_times": {"this_calculation": ["The learned potential PET-OMat, relaxations and nudged elastic bands for a vacancy's hops, then single points of the smaller cell in MACE-MPA-0 (95 atoms, at least 3 paths, minima and saddles relaxed again with 191 atoms): 16 min on 16 vCPUs (AMD EPYC)."]}}